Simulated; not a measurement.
{"formula": "Sr2ZnP2", "space_group": "Cmc2_1", "property": "Seebeck coefficient against doping and temperature", "of": {"carriers": "electrons"}, "method": {"name": "Boltzmann equation at a constant relaxation time, on r²SCAN's bands with spin–orbit coupling and without rVV10", "program": "The DFT code and BoltzTraP2 26.3.1", "known_error": "In our only tests with gaps over 1 eV in r²SCAN, on three oxides and TiCoSb, whose gaps reach 2.2 eV, it fell short of all 14 measured coefficients, typically by a third. Our checks add no k-points between the lines that a note describes, so a value can occasionally be off by several times what they show, above all where many bands cross near an edge, as in a supercell."}, "notes": ["Each mass is that of one parabolic band with as many electrons and the same conductivity or Seebeck coefficient.", "The values without an axis are for grains of all orientations side by side.", "While one sign of carrier conducts, the coefficient depends on how the relaxation time changes with energy, and not on its length. The second set of values has scattering in proportion to the density of states, which in doped crystals missed measurements by more, nearly always falling short, and sometimes had the wrong sign.", "Doping only moves the Fermi level in the static crystal's bands, which is crude at 10²¹ per cm³. Phonon drag and polarons are left out, and whether the crystal can be so doped or so heated isn't calculated.", "The remaining notes are on the crystal's structure and ground state.", "The gap in r²SCAN+rVV10 is typically 20 to 30% too narrow, by our tests."], "values": {"net_doping_per_cm3": [1e+18, 1e+19, 1e+20, 1e+21], "seebeck_coefficient_microvolt_per_K": {"300 K": [-430, -240, -91, -39], "600 K": [-533, -337, -159, -66], "900 K": [-595, -401, -215, -89]}, "seebeck_coefficient_with_scattering_by_density_of_states_microvolt_per_K": {"300 K": [-364, -177, -55, -12], "600 K": [-465, -270, -104, -10], "900 K": [-521, -326, -143, -21]}, "seebeck_coefficient_by_axis_microvolt_per_K": {"a": {"300 K": [-427, -238, -92, -35], "600 K": [-532, -336, -159, -61], "900 K": [-594, -399, -213, -83]}, "b": {"300 K": [-413, -221, -44, -66], "600 K": [-488, -291, -109, -106], "900 K": [-552, -363, -188, -138]}, "c": {"300 K": [-450, -261, -103, -42], "600 K": [-551, -354, -169, -71], "900 K": [-610, -414, -226, -96]}}, "conductivity_over_relaxation_time_1e18_per_ohm_m_s": {"300 K": [0.075, 0.74, 6.8, 44], "600 K": [0.068, 0.67, 6.3, 43], "900 K": [0.06, 0.6, 5.7, 41]}, "conductivity_over_relaxation_time_by_axis_1e18_per_ohm_m_s": {"a": {"300 K": [0.16, 1.6, 14, 92], "600 K": [0.14, 1.4, 13, 89], "900 K": [0.13, 1.3, 12, 84]}, "b": {"300 K": [0.02, 0.2, 1.3, 5.4], "600 K": [0.014, 0.14, 1.0, 5.6], "900 K": [0.01, 0.1, 0.82, 5.9]}, "c": {"300 K": [0.041, 0.42, 4.7, 35], "600 K": [0.044, 0.44, 4.4, 34], "900 K": [0.042, 0.42, 4.1, 33]}}, "undoped_seebeck_coefficient_microvolt_per_K": {"600 K": -219, "900 K": -190}, "undoped_seebeck_coefficient_with_scattering_by_density_of_states_microvolt_per_K": {"600 K": -234, "900 K": -226}, "undoped_seebeck_coefficient_by_axis_microvolt_per_K": {"a": {"600 K": -252, "900 K": -231}, "b": {"600 K": 342, "900 K": 319}, "c": {"600 K": -436, "900 K": -314}}, "undoped_conductivity_over_relaxation_time_1e18_per_ohm_m_s": {"600 K": 5.5e-05, "900 K": 0.0045}, "undoped_conductivity_over_relaxation_time_by_axis_1e18_per_ohm_m_s": {"a": {"600 K": 0.00012, "900 K": 0.0093}, "b": {"600 K": 1.9e-05, "900 K": 0.0014}, "c": {"600 K": 3.1e-05, "900 K": 0.0028}}, "undoped_carriers_of_each_sign_per_cm3": {"600 K": 480000000000000.0, "900 K": 4.6e+16}, "fermi_level_above_the_conduction_band_bottom_eV": {"300 K": [-0.06, 0.01, 0.11, 0.39], "600 K": [-0.18, -0.06, 0.09, 0.38], "900 K": [-0.34, -0.16, 0.05, 0.36]}, "conductivity_mass_in_electron_masses": {"300 K": [0.38, 0.38, 0.42, 0.64], "600 K": [0.42, 0.42, 0.45, 0.66], "900 K": [0.47, 0.47, 0.5, 0.69]}, "seebeck_mass_in_electron_masses": {"300 K": [0.61, 0.63, 0.7, 1.3], "600 K": [0.68, 0.68, 0.72, 1.1], "900 K": [0.75, 0.75, 0.79, 1.1]}, "highest_power_factor_over_relaxation_time_1e10_W_per_m_K2_s": {"300 K": 6.8, "600 K": 19, "900 K": 34}, "doping_at_that_power_factor_per_cm3": {"300 K": 9e+20, "600 K": 8e+20, "900 K": 7e+20}, "seebeck_coefficient_at_that_power_factor_microvolt_per_K": {"300 K": -42, "600 K": -72, "900 K": -106}, "with_a_coefficient_of_at_least_100_microvolt_per_K": {"highest_power_factor_over_relaxation_time_1e10_W_per_m_K2_s": {"300 K": 6.0, "600 K": 16}, "doping_at_that_power_factor_per_cm3": {"300 K": 6e+19, "600 K": 2e+20}, "seebeck_coefficient_at_that_power_factor_microvolt_per_K": {"300 K": -123, "600 K": -132}}, "gap_of_these_bands_eV": 1.17}, "structure": {"cell": {"a": 4.197, "b": 16.093, "c": 7.395}, "sites": [["Sr", "4a", 0, 0.0348, 0], ["Sr", "4a", 0, 0.2064, 0.3281], ["Zn", "4a", 0, 0.4054, 0.1412], ["P", "4a", 0, 0.165, 0.7215], ["P", "4a", 0, 0.4385, 0.7982]], "relaxed_in": "r²SCAN+rVV10", "starting_structure": "a calculated one from the Alexandria database"}, "ground_state": {"method": "r²SCAN+rVV10", "program": "dft", "energy_above_hull_meV_per_atom": 0, "magnetic_order": "none"}, "notes_on_the_results": {"notes": ["The bands have a gap of 1.17 eV, against a gap of 1.17 eV without spin–orbit coupling.", "Within 0.3 eV of their bottom, the conduction bands have minima at the zone-boundary point k = (0, 1, 0) (one valley) and at Γ (one valley, 0.05 eV higher). Here k is in the reciprocal axes of the conventional cell. Valleys with a barrier of under 15 meV between them count as one. Where two bands cross, the interpolation can make the crossing look like a valley.", "The sums count the calculated bands' states within 1.2 eV of the band edges, with BoltzTraP2's limit on the Fermi function's argument (fd._FD_XMAX) set to 60. For the second set, our script finds the mean squared velocity at each energy in bins of 0.005 meV, on up to eight randomly shifted k-meshes.", "BoltzTraP2 interpolated the bands from 311 k-points that symmetry leaves distinct, and misses further points near the edges by about 1 meV. The crystal's lattice planes lie up to 8.0 Å apart, so each k-point near a band edge was put on a line of 16 across the zone, at right angles to those planes. As a check, the sums were repeated with lines of half as many, and with a Fourier series that is smoother from one line to the next, each time with other random shifts. That changes the given tables of Seebeck coefficients and conductivities by 2% or less, with a coefficient's size taken as at least 86 μV/K and at most 500.", "The undoped values hang on the gap, and the coefficient above all on the assumption that electrons and holes have the same relaxation time. At 600 and 900 K they hold only for a perfect crystal, since a real one's defects can outnumber so few carriers. At 300 K so few carriers cross the gap that they aren't given.", "The highest power factor is sought among the dopings of 10¹⁷ to 10²¹ per cm³ that give the coefficient the carriers' own sign, and leave the Fermi level within 0.5 eV of the gap. At 300 and 600 K its coefficient is under 100 μV/K in size, so the carriers' own conduction of heat would leave a poor thermoelectric."]}, "run_times": {"this_property": ["r²SCAN single point, 2 runs (10 atoms): 15 s (160 k-points) and 18 s (48 k-points) on 4 vCPUs (AMD EPYC).", "r²SCAN single point with band energies, 2 runs (10 atoms, 48 k-points): 11 s (bands at 8 k-points) and 24 s (bands at 66 k-points) on 4 vCPUs (AMD EPYC).", "r²SCAN+SOC single point with band energies, 3 runs (10 atoms, 48 k-points): from 17 s (bands at 37 k-points) to 31 s (bands at 67 k-points) on 16 vCPUs (Intel Xeon), summing to 74 s.", "r²SCAN+SOC single point with band energies (10 atoms, 48 k-points, bands at 157 k-points): 92 s on 16 vCPUs (Intel Xeon).", "BoltzTraP2, band interpolation and Boltzmann transport, 3 runs (10 atoms, 18 bands): from 22 s (311 irreducible k-points) to 26 s (231 irreducible k-points) on 4 vCPUs (Intel Xeon), summing to 72 s.", "BoltzTraP2, band interpolation and search for valleys (10 atoms, 18 bands, 160 irreducible k-points): 4 s on 4 vCPUs (AMD EPYC).", "Together these used 54 vCPU-minutes."]}}